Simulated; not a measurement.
{"formula": "Sr2IrNbO6", "space_group": "C2/m", "property": "effective masses", "method": {"name": "r²SCAN without spin–orbit coupling or phonons, as the bare bands' conductivity masses, averaged over each edge's carriers at 300 K", "program": "The DFT code and BoltzTraP2 26.3.1", "known_error": "We have no test on the edges of a gap that may lie between d levels, whose masses depend strongly on the functional."}, "notes": ["A carrier's mass is the harmonic mean over directions.", "The distance to the next band is the least at one k-point, among the states within 0.1 eV of the edge.", "Spin–orbit coupling on its heavy atoms can change the masses markedly.", "Coordinates of k are in the reciprocal axes of the conventional cell.", "The remaining notes are on the crystal's structure and ground state.", "In our tests on compounds of Rh, Ir, Pd, Pt or Au with oxygen or a halogen, the gap in r²SCAN was typically 30 to 50% narrower than HSE06's, which may itself be too wide.", "With spin–orbit coupling a gap in r²SCAN is usually too narrow, so it needn't be nearer the real one than the gap without."], "structure": {"cell": {"a": 9.752, "b": 5.603, "c": 5.676, "beta": 125.58}, "sites": [["Sr", "4i", 0.2512, 0, 0.7482], ["Ir", "2a", 0, 0, 0], ["Nb", "2d", 0, 0.5, 0.5], ["O", "4i", 0.2538, 0, 0.1992], ["O", "8j", 0.0286, 0.2524, 0.2833]], "relaxed_in": "r²SCAN", "starting_structure": "a calculated one, made by putting other elements into a structure from the Materials Project or the Crystallography Open Database and relaxing it with the learned potential PET-OMat"}, "values": {"electron_mass_mₑ": 0.53, "electron_masses_by_direction_mₑ": {"normal to the bc plane": 0.32, "along c": 0.79, "along b": 0.81}, "electron_density_of_states_mass_mₑ": 2.3, "effective_density_of_conduction_states_at_300_K_per_cm3": 8.5e+19, "conduction_bottom_at": "Γ", "distance_to_the_next_conduction_band_eV": 0.19, "hole_mass_mₑ": 2.2, "hole_masses_by_direction_mₑ": {"along c": 1.7, "along b": 1.8, "normal to the bc plane": 4.0}, "hole_density_of_states_mass_mₑ": 7.6, "effective_density_of_valence_states_at_300_K_per_cm3": 5.2e+20, "valence_top_at": "zone-boundary point k = (0.5, 0.5, −0.5)", "distance_to_the_next_valence_band_eV": 0.01}, "ground_state": {"method": "r²SCAN", "program": "dft", "energy_above_hull_meV_per_atom": 4, "magnetic_order": "none"}, "run_times": {"this_property": ["r²SCAN single point with band energies (10 atoms, 4×4×4 k-mesh, bands at 121 k-points): 16 s on 4 vCPUs (AMD EPYC).", "r²SCAN single point with band energies, 4 runs (10 atoms, 4×4×4 k-mesh): from 8 s (bands at 265 k-points) to 12 s (bands at 320 k-points) on 16 vCPUs (AMD EPYC), summing to 42 s.", "BoltzTraP2, band interpolation and Boltzmann transport (10 atoms, 4 bands, 648 irreducible k-points): 10 s on 4 vCPUs (AMD EPYC).", "Together these used 13 vCPU-minutes."]}}